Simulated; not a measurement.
{"formula": "EuBi2O4Cl", "space_group": "P4/mmm", "property": "infrared spectrum", "method": {"name": "r²SCAN, from the harmonic vibrations at Γ and the Born charges, with those charges from Berry phases, and with the electronic permittivity in HSE06", "program": "dft", "known_error": "In our tests of r²SCAN on 200 measured infrared and Raman lines of 41 crystals, half of the frequencies were within 1.6% and nine in ten within 7%, soft ones worst, but no intensity was compared with a measurement; none of those tests was on a magnet."}, "notes": ["By symmetry, the optical modes are 2A1g + B1g + 3Eg, seen in Raman spectra alone; 3A2u + 4Eu, seen in infrared spectra alone; and B2u, seen in neither.", "Only a few kinds of bond are examined in naming a mode's motion, so it may also stretch others.", "The magnetic order has less symmetry than the atoms, and the modes are averaged over its domains, so any splitting that it causes is left out.", "The lines are at their harmonic, transverse frequencies. Stability away from Γ wasn't calculated. Intensities are areas, averaged over directions and for a mole of the formula as it's written. A relative one has the largest as 100, and is null where symmetry forbids the line. Brackets give the direction of the field that is absorbed. Only the main shares of the kinetic energy are given.", "The values leave out spin–orbit coupling.", "The remaining notes are on the crystal's structure and ground state.", "r²SCAN puts Eu's filled 4f levels too high, which narrows the gap of a compound of divalent Eu or closes it, and its volume can be 5% too small. It also binds trivalent Eu too weakly, by about 0.6 eV for each Eu atom beyond its usual error, in our test against measurement.", "Beside the open 4f shell of trivalent Ce, Eu or Yb, the gap in r²SCAN usually opens at the 4f levels, and was 4 to 8 times too narrow in our tests on five oxides.", "r²SCAN can choose the wrong magnetic order, or give one to a crystal that really has none."], "caution": "Some of these results are doubtful; see the notes after them.", "values": {"infrared_active_lines": 7, "strongest_line_cm-1": 289, "its_intensity_km_per_mol": 4055, "total_intensity_km_per_mol": 6484, "highest_polar_longitudinal_frequency_cm-1": 537, "lines": [{"frequency_cm-1": 55, "symmetry": "Eg", "relative_intensity": null, "raman_active": true, "kinetic_energy": "Bi 96%"}, {"frequency_cm-1": 88, "symmetry": "Eu (⊥ c)", "relative_intensity": 15, "raman_active": false, "kinetic_energy": "Cl 83%"}, {"frequency_cm-1": 110, "symmetry": "A2u (∥ c)", "relative_intensity": 7, "raman_active": false, "kinetic_energy": "Cl 88%"}, {"frequency_cm-1": 113, "symmetry": "Eu (⊥ c)", "relative_intensity": 0, "raman_active": false, "kinetic_energy": "Eu 66%, Bi 21%"}, {"frequency_cm-1": 120, "symmetry": "A1g", "relative_intensity": null, "raman_active": true, "kinetic_energy": "Bi 95%"}, {"frequency_cm-1": 195, "symmetry": "A2u (∥ c)", "relative_intensity": 0, "raman_active": false, "kinetic_energy": "Eu 64%, Bi 32%"}, {"frequency_cm-1": 273, "symmetry": "Eg", "relative_intensity": null, "raman_active": true, "kinetic_energy": "O 96%", "motion": "stretches Bi–O"}, {"frequency_cm-1": 289, "symmetry": "Eu (⊥ c)", "relative_intensity": 100, "raman_active": false, "kinetic_energy": "O 87%", "motion": "stretches Bi–O"}, {"frequency_cm-1": 320, "symmetry": "B2u", "relative_intensity": null, "raman_active": false, "kinetic_energy": "O 100%"}, {"frequency_cm-1": 400, "symmetry": "B1g", "relative_intensity": null, "raman_active": true, "kinetic_energy": "O 100%"}, {"frequency_cm-1": 428, "symmetry": "A2u (∥ c)", "relative_intensity": 26, "raman_active": false, "kinetic_energy": "O 89%"}, {"frequency_cm-1": 447, "symmetry": "Eg", "relative_intensity": null, "raman_active": true, "kinetic_energy": "O 100%", "motion": "stretches Bi–O"}, {"frequency_cm-1": 449, "symmetry": "Eu (⊥ c)", "relative_intensity": 13, "raman_active": false, "kinetic_energy": "O 99%", "motion": "stretches Bi–O"}, {"frequency_cm-1": 529, "symmetry": "A1g", "relative_intensity": null, "raman_active": true, "kinetic_energy": "O 95%", "motion": "stretches Bi–O"}]}, "structure": {"cell": {"a": 3.891, "c": 9.032}, "sites": [["Eu", "1a", 0, 0, 0], ["Bi", "2h", 0.5, 0.5, 0.2794], ["O", "4i", 0, 0.5, 0.1583], ["Cl", "1b", 0, 0, 0.5]], "relaxed_in": "r²SCAN", "starting_structure": "a measured one from the Crystallography Open Database"}, "ground_state": {"method": "r²SCAN", "program": "dft", "energy_above_hull_meV_per_atom": 0, "magnetic_order": "antiferromagnetic"}, "notes_on_the_results": {"notes": ["Those differ slightly, which adds to the error of any difference between the runs, and can by itself fail a check.", "The field's k-mesh was a little too coarse. So HSE06's response is corrected by half of the change that PBEsol+U shows from that mesh to a converged one, since HSE06's electronic permittivity changed by about that share in our tests. Uncorrected, the mean electronic permittivity is 4.91. In our tests HSE06's electronic permittivity was 5% below the measured one in MnO, but 20 and 51% above it in two compounds of Eu.", "The Born charges, as means over directions and each element's atoms, are 3.73 for Eu, 4.30 for Bi, −2.60 for O and −1.91 for Cl. A line's dipole needn't follow from the mean Born charges, since their principal values run from 2.88 to 5.00 for Bi and from −3.67 to −2.03 for O.", "The remaining notes are on the crystal's structure and ground state.", "Its Eu has a moment of about 6 μB, which marks it as trivalent, or nearly so. The real trivalent ion has no moment in its ground state, since its orbital moment, which is left out here, cancels its spin. r²SCAN also puts its one empty majority-spin 4f level at or just above the Fermi level, which closes any real gap or makes it far too narrow."]}, "run_times": {"this_property": ["r²SCAN finite-difference Γ-point phonons with their ground state (16 atoms, 150 k-points, spin-polarised): 5.2 min on 16 vCPUs (AMD EPYC).", "r²SCAN single point with Berry-phase polarisation, 14 runs (16 atoms, 250 k-points, spin-polarised): 19 to 77 s each on 16 vCPUs, summing to 11 min.", "HSE06 single point (16 atoms, 32 k-points, spin-polarised): 33 s on 16 vCPUs (AMD EPYC).", "HSE06 DFPT permittivity and Born charges with their ground state (16 atoms, 32 k-points, spin-polarised): 56 min on 32 vCPUs (AMD EPYC).", "PBEsol+U single point, 5 runs (16 atoms, spin-polarised): from 9 s (18 k-points, light settings) to 27 s (150 k-points) on 4 vCPUs (AMD EPYC), summing to 69 s.", "PBEsol+U search for the lowest filling of the orbitals, 2 runs (16 atoms, 12 k-points, spin-polarised, light settings): 6 to 26 s each on 4 vCPUs (AMD EPYC).", "PBEsol+U single point with band energies, 2 runs (16 atoms, 150 k-points, spin-polarised): 15 s (bands at 22 k-points) and 20 s (bands at 65 k-points) on 16 vCPUs (AMD EPYC).", "PBEsol+U DFPT permittivity and Born charges with their ground state (16 atoms, 32 k-points, spin-polarised): 1.9 min on 16 vCPUs (AMD EPYC).", "PBEsol+U DFPT permittivity and Born charges with their ground state (16 atoms, 80 k-points, further k-points of its own for the field's response, spin-polarised): 1.7 min on 16 vCPUs (AMD EPYC).", "Together these used 35 vCPU-hours."]}}